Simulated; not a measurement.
{"formula": "MnCu6Ga", "space_group": "P-6m2", "property": "electric field gradients and quadrupole couplings", "method": {"name": "r²SCAN", "program": "dft", "known_error": "In our tests on 74 crystals, none a known magnet or with a U, 83 quadrupole couplings lay typically 10% from the measured ones, but small ones can be far off, and in four salts with nearly degenerate d orbitals Fe's Mössbauer splittings were mostly 1.6 to 3 times too large."}, "notes": ["The gradients are for atoms at rest. Vzz is the tensor's principal value of largest size. A coupling is the size of eQVzz/h, for the isotope's tabulated quadrupole moment Q (Stone, IAEA, INDC(NDS)-0833, 2021). A site's number counts its element's sites in the structure's order.", "The remaining notes are on the crystal's structure and ground state.", "r²SCAN can give a metal moments that are too large, or that the real one lacks, and can choose the wrong order."], "caution": "Some of these results are doubtful; see the notes after them.", "values": {"sites": {"Mn": {"Vzz_1e21_V_per_m2": -0.67, "asymmetry": 0.91, "isotope": "55Mn", "quadrupole_coupling_size_MHz": 5.33, "highest_NQR_line_MHz": 1.43}, "Cu1": {"Vzz_1e21_V_per_m2": 1.38, "asymmetry": 0.33, "Vzz_axis": "at right angles to c (towards a neighbouring Mn)", "isotope": "63Cu", "quadrupole_coupling_size_MHz": 7.36, "highest_NQR_line_MHz": 3.75}, "Cu2": {"Vzz_1e21_V_per_m2": -1.31, "asymmetry": 0.46, "Vzz_axis": "at right angles to c", "isotope": "63Cu", "quadrupole_coupling_size_MHz": 6.98, "highest_NQR_line_MHz": 3.61}, "Ga": {"Vzz_1e21_V_per_m2": -0.29, "asymmetry": 0.18, "isotope": "69Ga", "quadrupole_coupling_size_MHz": 1.2, "highest_NQR_line_MHz": 0.604}}}, "structure": {"cell": {"a": 5.166, "c": 4.234}, "sites": [["Mn", "1a", 0, 0, 0], ["Cu", "3j", 0.5019, 0.4981, 0], ["Cu", "3k", 0.8311, 0.1689, 0.5], ["Ga", "1d", "1/3", "2/3", 0.5]], "relaxed_in": "r²SCAN", "starting_structure": "a calculated one from the Alexandria database"}, "ground_state": {"method": "r²SCAN", "program": "dft", "energy_above_hull_meV_per_atom": 48, "magnetic_order": "antiferromagnetic"}, "notes_on_the_results": {"notes": ["At Cu2, a coarser mesh of k-points changes the gradient by 7%.", "By Löwdin's projections, Cu1's d orbitals hold 9.76 electrons, and dxy + dx²−y² − (dxz + dyz)/2 − dz² is +0.01, with z along the axis of Vzz; Cu2's d orbitals hold 9.76 electrons, and dxy + dx²−y² − (dxz + dyz)/2 − dz² is −0.02, with z along the axis of Vzz. These counts move charge from anions to cations, so they compare only between sites with like neighbours, and to about 0.03 electron. A positive imbalance makes Vzz more positive, but uneven p orbitals, which aren't counted, often outweigh it.", "At Mn and Ga, a coarser mesh of k-points may change the gradient by up to a quarter, or by 0.04 × 10²¹ V/m² where it is small.", "The gradients are those of the magnetic state, whose order, uneven filling of the orbitals or slight distortion can give a site a gradient or an asymmetry that the structure's symmetry forbids. Where it makes a site's atoms differ, the largest is given. Vzz runs from +1.23 to +1.38 at Cu1. An NQR line leaves out the hyperfine field of that order, which would split it.", "Where the asymmetry is near 1, Vzz's sign and axis say little.", "The remaining notes are on the crystal's structure and ground state.", "A non-collinear magnetic order, of which none was calculated, is likely to be lower.", "In its magnetic order, a distortion strains the crystal by up to 0.4% and shifts atoms by up to 0.01 Å, which is averaged out in the structure that is given."]}, "run_times": {"this_property": ["r²SCAN single point with electric field gradients, 2 runs (16 atoms, spin-polarised): 59 s (500 k-points) and 98 s (1,215 k-points) on 16 vCPUs (AMD EPYC).", "r²SCAN single point (16 atoms, 500 k-points, spin-polarised): 69 s on 16 vCPUs (AMD EPYC).", "Together these used 60 vCPU-minutes."]}}